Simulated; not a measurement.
{"formula": "BaCaMg2In2", "space_group": "P-3m1", "property": "optical response and colour of a metal", "method": {"name": "r²SCAN", "program": "dft", "known_error": "In our tests on 21 metals, its reflectance near 633 nm missed the measured one by 4 percentage points in the median, but by 19 to 28 in copper, TiN and AuAl₂, and in an earlier test by 38 in VN."}, "notes": ["The spectrum is that of independent particles, without local fields or spin–orbit coupling. The free electrons' damping isn't calculated, but taken as 0.1 eV. The transitions between bands are smeared by 0.1 eV, and their lifetimes, which would smooth peaks and dips, are left out.", "A reflectance is a flat surface's at normal incidence, and the colour is that of its mirror reflection in daylight. They and ε are means over polarisations. The film is free-standing and has that mean ε, and the sunlight is AM1.5G. The sphere is far smaller than the wavelength, and a value for a range is a mean over photon energy. The dip is the lowest clear local minimum from 390 to 750 nm, and its place is only rough.", "The lowest plasmon is taken as the first energy at which ε₁ rises through zero with an ε₂ under 2, or under 5 if that zero is sharp. The strongest peak of energy loss can lie far higher. Over 8 eV ε₁ often grazes zero, so the plasmon can be many eV wide, and another zero could have counted. Its energy hasn't been tested against measurement."], "structure": {"cell": {"a": 5.096, "c": 8.348}, "sites": [["Ba", "1a", 0, 0, 0], ["Ca", "1b", 0, 0, 0.5], ["Mg", "2d", "1/3", "2/3", 0.315], ["In", "2d", "1/3", "2/3", 0.7073]], "relaxed_in": "r²SCAN", "starting_structure": "a calculated one from the Alexandria database"}, "values": {"unscreened_plasma_energy_of_free_electrons_eV": 3.13, "least_unscreened_plasma_energy_over_polarisations_eV": 2.81, "polarisation_of_plasmon_and_onset": "across c", "lowest_plasmon_eV": 10.18, "interband_onset_eV": null, "reflectance_percent": {"450 nm": 51, "550 nm": 47, "633 nm": 54, "650 nm": 54}, "permittivity_at_633_nm": {"ε1": -0.54, "ε2": 17}, "dip_in_reflectance": {"wavelength_nm": 540, "reflectance_percent": 47}, "interband_ε2": {"0.5 eV": 28, "0.75 eV": 35, "1 eV": 31, "1.25 eV": 19, "1.5 eV": 16, "2 eV": 16, "3 eV": 11, "5 eV": 3.8}, "plasmonic_quality_−ε1/ε2_at_633_nm": 0.03, "colour_CIELAB": {"L*": 76, "a*": 4, "b*": -2, "C*": 5}, "sunlight_absorbed_by_an_opaque_piece_percent": 46, "daylight_through_a_10_nm_film_percent": 30, "width_of_hyperbolic_range_eV": 0.0, "absorption_of_a_small_sphere_in_water_um2_per_um3": {"400 to 700 nm": 19, "700 to 1350 nm": 6.9}, "mean_interband_ε2_from_800_to_2500_nm": 26}, "ground_state": {"method": "r²SCAN", "program": "dft", "energy_above_hull_meV_per_atom": 9, "magnetic_order": "none"}, "notes_on_the_results": {"notes": ["The free electrons' plasma energy is 3.13 eV (3.3 across c and 2.8 along c). The plasmon is given for light polarised across c, where the crystal conducts best. That polarisation's ε₁ first rises through zero at 0.52 eV, but with an ε₂ of 43 that is too damped to count as a plasmon. The lowest zero that is sharp, or has little loss, is the plasmon at 10.18 eV.", "Up to 8 eV, the mean ε₂ of the transitions between bands has a local peak of 36 at 0.7 eV. For light polarised across c, the ε₂ of the transitions between bands is already over 1 at 0.3 eV, the lowest energy that is looked at, so no onset is given. A clear window, in which it stays under 1 just above the plasmon, is looked for only where the plasmon lies under 5 eV.", "At 633 nm, by axis, ε is −4.5 + 13i across c and 7.4 + 23i along c. Depending on the polarisation, it reflects 55% across c and 52% along c, a contrast of 3 points.", "The absorption of a small sphere of it in water has no strong, clear peak between 0.5 and 5 eV, but rises to 137 μm² per μm³ by 5 eV. The sphere's plasmon needs ε₁ near −3.5 and a small ε₂.", "From 1.25 eV to 2.10 eV, ε₁ is negative for one polarisation and positive for another, and that is the widest of several such stretches. But to count as hyperbolic it has to be larger in size than ε₂ in both, and no such range is 0.05 eV wide. Within that stretch it comes nearest at 1.94 eV, where ε is −4.6 + 14i across c and 7.7 + 23i along c."]}, "run_times": {"this_property": ["r²SCAN single point with independent-particle optics (6 atoms, 450 k-points, 95 bands, k·p interpolation between the k-points): 65 s on 4 vCPUs (AMD EPYC)."]}}